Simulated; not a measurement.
{"series": "Capture at the levels of Al_Ga–v_Ga in wurtzite GaN", "what_changes": "the charge", "about": "These values are gathered from the members' own records, and the series may have further members that aren't given here. A pair of members is compared in the methods that have both. The methods disagree on it if two put it in opposite orders, each by more than any stated margin, and it's otherwise too close to tell if one is within that margin. Signs are counted likewise. A percentage is null where the mean size is within the margin. Agreement between methods doesn't show that they're right.", "quantities": [{"quantity": "the level above the valence band, in eV", "methods_and_checks": ["DFT, in supercells of 120 to 224 sites, with the screened hybrid HSE06, r²SCAN with 1/ε∞ of exact exchange (DD-r²SCAN), the middle-range hybrid HISS and plain r²SCAN. Each has its own band edges and its own curves, along the line between the two charges' minima. A small v is a vacancy. HSE06's levels passed their lab check, missing 55 measured ones, mostly in Si, Ge and GaN, by 0.13 eV on average (10% of the gap), while HISS's and r²SCAN's failed it. HSE06's differences within a host missed by 0.14 eV, nearly their own mean size, its only three in oxides were about 0.4 eV too shallow, and no gate oxide or silicon nitride was checked."], "members": [{"member": "(+1/0)", "note": "Its own record has further notes.", "HSE06": 0.69, "DD-r²SCAN": 1.01, "HISS": 1.23, "r²SCAN": 0.02}, {"member": "(0/-1)", "note": "Its own record has further notes.", "HSE06": 1.4, "HISS": 1.82, "r²SCAN": 0.95}, {"member": "(-1/-2)", "note": "Its own record has further notes.", "HSE06": 1.8, "DD-r²SCAN": 2.09, "HISS": 2.23, "r²SCAN": 1.34}, {"member": "(-2/-3)", "HSE06": 2.2, "DD-r²SCAN": 2.5, "HISS": 2.64, "r²SCAN": 1.72}]}, {"quantity": "the mean of the two charges' relaxation energies, in eV", "methods_and_checks": ["DFT, in supercells of 120 to 224 sites, with the screened hybrid HSE06, r²SCAN with 1/ε∞ of exact exchange (DD-r²SCAN), the middle-range hybrid HISS and plain r²SCAN. Each has its own band edges and its own curves, along the line between the two charges' minima. A small v is a vacancy. These missed their lab check: 20 in HSE06, mostly in GaN, were too large by 0.17 eV on average (53% of their mean), as an offset and not a factor, though changes within a host were good to 28%."], "members": [{"member": "(+1/0)", "note": "Its own record has further notes. In HSE06, DD-r²SCAN and HISS Al_Ga–v_Ga(0) changes its electronic state on the way to the conduction band, probably as its remaining hole hops to the carrier's atom."}, {"member": "(0/-1)", "note": "Its own record has further notes.", "HSE06": 0.47, "DD-r²SCAN": 0.55, "HISS": 0.7, "r²SCAN": 0.37}, {"member": "(-1/-2)", "note": "Its own record has further notes.", "DD-r²SCAN": 0.61}, {"member": "(-2/-3)", "HSE06": 0.6, "DD-r²SCAN": 0.64, "HISS": 0.72}]}, {"quantity": "the classical barrier to capturing an electron, in eV, where the level is in the gap and the curves give one under 2.5", "methods_and_checks": ["DFT, in supercells of 120 to 224 sites, with the screened hybrid HSE06, r²SCAN with 1/ε∞ of exact exchange (DD-r²SCAN), the middle-range hybrid HISS and plain r²SCAN. Each has its own band edges and its own curves, along the line between the two charges' minima. A small v is a vacancy. These missed their lab check: half of 16 in HSE06 were 0.12 to 2.3 eV where the measured activation energy is under 0.09, so a high one doesn't show that the real capture is slow."], "members": [{"member": "(+1/0)", "note": "Its own record has further notes. HSE06's is 1.6 to over 2.5, by whether the extension is straight or follows the carrier's eigenvalue, whose 1.6 is usually the nearer. In HSE06 Al_Ga–v_Ga(0) changes its electronic state on the way to the conduction band, probably as its remaining hole hops to the carrier's atom."}, {"member": "(0/-1)", "note": "Its own record has further notes. HSE06's is not found, as the level stops moving. HISS's and r²SCAN's rest on an extended curve. In HSE06 the carrier moves to other atoms on the way to the conduction band, and the curves follow it."}, {"member": "(-1/-2)", "note": "Its own record has further notes. HSE06's is 0.3 to 0.4, by where the extension begins. DD-r²SCAN's and HISS's rest on an extended curve. In HSE06 the range of the electron's barrier includes an extension from a point at which two orbitals seem to mix, which tends to be too high. In r²SCAN the carrier moves to other atoms on the way to the conduction band, and the curves follow it."}, {"member": "(-2/-3)", "HSE06": 0.05, "DD-r²SCAN": 0.09, "r²SCAN": 0.01}]}, {"quantity": "the classical barrier to capturing a hole, in eV, where the level is in the gap and the curves give one under 2.5", "methods_and_checks": ["DFT, in supercells of 120 to 224 sites, with the screened hybrid HSE06, r²SCAN with 1/ε∞ of exact exchange (DD-r²SCAN), the middle-range hybrid HISS and plain r²SCAN. Each has its own band edges and its own curves, along the line between the two charges' minima. A small v is a vacancy. These missed their lab check: half of 16 in HSE06 were 0.12 to 2.3 eV where the measured activation energy is under 0.09, so a high one doesn't show that the real capture is slow."], "members": [{"member": "(+1/0)", "note": "Its own record has further notes.", "HSE06": 0.02, "DD-r²SCAN": 0.07, "HISS": 0.09, "r²SCAN": 0.06}, {"member": "(0/-1)", "note": "Its own record has further notes. HISS's rests on an extended curve."}, {"member": "(-1/-2)", "note": "Its own record has further notes. HSE06's, DD-r²SCAN's, HISS's and r²SCAN's rest on an extended curve."}, {"member": "(-2/-3)", "note": "HSE06's, DD-r²SCAN's and HISS's rest on an extended curve."}]}]}